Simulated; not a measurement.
{"material": "Pb(001) on NiSi₂(111) (fluorite structure)", "family": "metal films on silicides and a germanide", "design": {"metal": "Pb(001)", "substrate": "NiSi2(111)"}, "interface": "Pb(001) on NiSi₂(111) (fluorite structure)", "metal_structure": "fcc", "model": "A clean film on a clean face, at 0 K. It is strained to a common cell with at least six of its atoms to a layer, and never to a smaller one or a multiple of that, even where the two lattices match, so it usually meets the face at many different sites. The work of adhesion is the work to part them, or twice the metal's surface energy if that is less. The contact angle follows from it by the Young–Dupré equation.", "method": "r²SCAN+rVV10 with PAW at 450 eV, in the DFT code. The learned potential PET-MAD searched for the face's reconstruction and the film's placing, and DFT relaxed the lowest that it found, with the ceramic's lower half held and the film's outer layers rigid. There is no dipole correction. Each material's crystal and surface energy, and an insulator's band edges, were calculated once beforehand, and aren't among this design's timed runs.", "check_against_measurements": {"summary": "No measurement of wetting was found for these crystals, so the values are unchecked. On insulating oxides and halides, the same method's changes were 0.73 J/m² off, against 0.84 for predicting none.", "properties": {}}, "known_limit": "The work to part is the strained film's, while the metal's surface energy is the unstrained one. The contact angle, the cap on the work of adhesion and any interface energy therefore mix the two, and may be biased where the strain changes the film's area by over 5%, as it does in this cell. The size of that bias wasn't calculated.", "work_of_adhesion_J_per_m2": 0.93, "work_to_part_J_per_m2": 1.22, "work_to_part_before_sides_relax_J_per_m2": 1.55, "work_to_part_by_PET_MAD_J_per_m2": 0.92, "given_back_as_sides_relax_J_per_m2": {"film": 0.3, "ceramic": 0.03}, "contact_angle_degrees": 0, "metal_surface_energy_J_per_m2": 0.47, "ceramic_surface_energy_mean_of_both_faces_J_per_m2": 1.33, "first_layer_above_highest_ceramic_atom_angstrom": 2.35, "first_layer_to_nearest_ceramic_atom": {"Pb–Si": {"least_angstrom": 2.87, "mean_angstrom": 2.92, "film_atoms": 10, "film_atoms_near_the_least": 10, "near_means_within_angstrom": 0.35}, "Pb–Ni": {"least_angstrom": 2.93, "mean_angstrom": 3.26, "film_atoms": 10, "film_atoms_near_the_least": 7, "near_means_within_angstrom": 0.35}}, "in_the_top_angstrom_of_a_cell_of_the_bare_face": "1 Si and 1 Ni", "area_angstrom2": 112.6, "film_principal_strains": [-0.0233, -0.0602], "angle_as_laid_between_film_shortest_in_plane_bond_and_face_shortest_repeat_degrees": 0.0, "k_mesh": [4, 2, 1], "crystals": ["NiSi₂ is indexed in Fm-3m, with a = 5.376 Å, as DFT relaxed it. It started from the Crystallography Open Database's entry 1537763, which PET-MAD relaxed first."], "structure_relaxed_by_PET_MAD": {"cell_angstrom": [[5.702, 3.292, 0.0], [-11.405, 13.169, 0.0], [0.0, 0.0, 29.174]], "elements": ["Si", "Si", "Si", "Si", "Si", "Si", "Si", "Si", "Si", "Ni", "Ni", "Ni", "Ni", "Ni", "Ni", "Ni", "Ni", "Ni", "Si", "Si", "Si", "Si", "Si", "Si", "Si", "Si", "Si", "Si", "Si", "Si", "Si", "Si", "Si", "Si", "Si", "Si", "Ni", "Ni", "Ni", "Ni", "Ni", "Ni", "Ni", "Ni", "Ni", "Si", "Si", "Si", "Si", "Si", "Si", "Si", "Si", "Si", "Si", "Si", "Si", "Si", "Si", "Si", "Si", "Si", "Si", "Ni", "Ni", "Ni", "Ni", "Ni", "Ni", "Ni", "Ni", "Ni", "Si", "Si", "Si", "Si", "Si", "Si", "Si", "Si", "Si", "Pb", "Pb", "Pb", "Pb", "Pb", "Pb", "Pb", "Pb", "Pb", "Pb", "Pb", "Pb", "Pb", "Pb", "Pb", "Pb", "Pb", "Pb", "Pb", "Pb", "Pb", "Pb", "Pb", "Pb", "Pb", "Pb", "Pb", "Pb", "Pb", "Pb", "Pb", "Pb", "Pb", "Pb", "Pb", "Pb", "Pb", "Pb", "Pb", "Pb"], "positions_angstrom": [[-9.514, 12.066, 5.5], [-1.911, 12.066, 5.5], [-5.712, 12.066, 5.5], [-0.01, 8.774, 5.5], [-3.812, 8.774, 5.5], [1.891, 5.482, 5.5], [-1.911, 5.482, 5.5], [3.792, 2.19, 5.5], [-0.01, 2.19, 5.5], [-5.709, 14.263, 6.205], [-3.808, 10.971, 6.205], [-7.61, 10.971, 6.205], [-1.907, 7.679, 6.205], [-5.709, 7.679, 6.205], [-0.006, 4.386, 6.205], [1.894, 7.679, 6.205], [1.894, 1.094, 6.205], [3.795, 4.387, 6.205], [-7.609, 13.166, 6.907], [-5.708, 9.874, 6.907], [-3.808, 13.166, 6.907], [-3.808, 6.582, 6.907], [-1.907, 9.874, 6.907], [-1.907, 3.289, 6.907], [-0.006, 6.582, 6.907], [5.696, 3.289, 6.907], [1.895, 3.289, 6.907], [-5.705, 14.265, 8.491], [-3.804, 10.973, 8.491], [-7.606, 10.973, 8.491], [-1.903, 7.68, 8.491], [-5.705, 7.68, 8.491], [-0.002, 4.388, 8.491], [1.898, 7.68, 8.491], [1.898, 1.096, 8.491], [3.799, 4.388, 8.491], [-7.603, 13.169, 9.264], [-5.702, 9.877, 9.264], [-3.802, 13.169, 9.264], [-3.802, 6.584, 9.264], [-1.901, 9.877, 9.264], [-1.901, 3.292, 9.264], [0.0, 6.584, 9.264], [0.0, 0.0, 9.264], [1.901, 3.292, 9.264], [-9.504, 12.067, 10.026], [-1.901, 12.067, 10.034], [-5.701, 12.068, 10.037], [-0.003, 8.777, 10.03], [-3.801, 8.777, 10.014], [1.898, 5.487, 10.036], [-1.902, 5.487, 10.008], [-7.606, 15.365, 10.024], [-0.002, 2.197, 10.038], [-7.595, 13.166, 11.607], [-5.699, 9.88, 11.619], [-3.802, 13.157, 11.626], [-3.802, 6.584, 11.608], [-1.9, 9.872, 11.639], [-1.892, 3.287, 11.621], [0.001, 6.583, 11.64], [5.708, 3.295, 11.606], [1.892, 3.293, 11.63], [-9.492, 12.065, 12.325], [-1.901, 12.066, 12.335], [-5.702, 12.073, 12.35], [-0.008, 8.773, 12.323], [-3.808, 8.772, 12.288], [1.899, 5.484, 12.337], [-1.909, 5.481, 12.275], [3.806, 2.203, 12.321], [0.004, 2.187, 12.349], [-5.706, 14.287, 13.105], [-3.803, 10.945, 13.149], [-7.593, 10.961, 13.13], [-1.924, 7.663, 13.136], [-5.67, 7.684, 13.139], [-0.028, 4.404, 13.149], [1.922, 7.706, 13.129], [1.921, 1.081, 13.099], [3.8, 4.397, 13.139], [-1.746, 12.07, 15.231], [-3.801, 15.053, 15.273], [-5.533, 17.929, 15.354], [-6.647, 20.872, 15.883], [-8.201, 23.683, 15.88], [1.398, 13.175, 15.808], [-0.458, 15.787, 15.344], [-7.821, 15.439, 15.267], [-9.304, 18.857, 15.246], [-11.098, 22.124, 15.23], [-2.124, 9.466, 18.388], [-3.932, 12.395, 18.215], [-5.692, 15.327, 18.391], [-7.294, 18.322, 18.492], [-9.01, 21.248, 18.442], [0.739, 11.007, 18.49], [-1.02, 13.932, 18.473], [-2.758, 16.831, 18.347], [-4.357, 19.848, 18.218], [-6.095, 22.892, 18.487], [-1.575, 11.712, 21.197], [-3.286, 14.676, 21.197], [-4.996, 17.638, 21.197], [-6.707, 20.602, 21.197], [-8.418, 23.565, 21.197], [1.276, 13.359, 21.197], [-0.435, 16.322, 21.197], [-7.848, 15.992, 21.197], [-9.558, 18.955, 21.197], [-11.269, 21.918, 21.197], [-2.145, 9.408, 23.674], [-3.856, 12.371, 23.674], [-5.567, 15.334, 23.674], [-7.277, 18.297, 23.674], [-8.988, 21.26, 23.674], [0.706, 11.054, 23.674], [-1.005, 14.017, 23.674], [-2.716, 16.98, 23.674], [-4.426, 19.943, 23.674], [-6.137, 22.906, 23.674]]}, "structure_relaxed_by_DFT": {"cell_angstrom": [[5.702, 3.292, 0.0], [-11.405, 13.169, 0.0], [0.0, 0.0, 29.174]], "elements": ["Si", "Si", "Si", "Si", "Si", "Si", "Si", "Si", "Si", "Ni", "Ni", "Ni", "Ni", "Ni", "Ni", "Ni", "Ni", "Ni", "Si", "Si", "Si", "Si", "Si", "Si", "Si", "Si", "Si", "Si", "Si", "Si", "Si", "Si", "Si", "Si", "Si", "Si", "Ni", "Ni", "Ni", "Ni", "Ni", "Ni", "Ni", "Ni", "Ni", "Si", "Si", "Si", "Si", "Si", "Si", "Si", "Si", "Si", "Si", "Si", "Si", "Si", "Si", "Si", "Si", "Si", "Si", "Ni", "Ni", "Ni", "Ni", "Ni", "Ni", "Ni", "Ni", "Ni", "Si", "Si", "Si", "Si", "Si", "Si", "Si", "Si", "Si", "Pb", "Pb", "Pb", "Pb", "Pb", "Pb", "Pb", "Pb", "Pb", "Pb", "Pb", "Pb", "Pb", "Pb", "Pb", "Pb", "Pb", "Pb", "Pb", "Pb", "Pb", "Pb", "Pb", "Pb", "Pb", "Pb", "Pb", "Pb", "Pb", "Pb", "Pb", "Pb", "Pb", "Pb", "Pb", "Pb", "Pb", "Pb", "Pb", "Pb"], "positions_angstrom": [[-9.514, 12.066, 5.5], [-1.911, 12.066, 5.5], [-5.712, 12.066, 5.5], [-0.01, 8.774, 5.5], [-3.812, 8.774, 5.5], [1.891, 5.482, 5.5], [-1.911, 5.482, 5.5], [3.792, 2.19, 5.5], [-0.01, 2.19, 5.5], [-5.709, 14.263, 6.205], [-3.808, 10.971, 6.205], [-7.61, 10.971, 6.205], [-1.907, 7.679, 6.205], [-5.709, 7.679, 6.205], [-0.006, 4.386, 6.205], [1.894, 7.679, 6.205], [1.894, 1.094, 6.205], [3.795, 4.387, 6.205], [-7.609, 13.166, 6.907], [-5.708, 9.874, 6.907], [-3.808, 13.166, 6.907], [-3.808, 6.582, 6.907], [-1.907, 9.874, 6.907], [-1.907, 3.289, 6.907], [-0.006, 6.582, 6.907], [5.696, 3.289, 6.907], [1.895, 3.289, 6.907], [-5.705, 14.265, 8.491], [-3.804, 10.973, 8.491], [-7.606, 10.973, 8.491], [-1.903, 7.68, 8.491], [-5.705, 7.68, 8.491], [-0.002, 4.388, 8.491], [1.898, 7.68, 8.491], [1.898, 1.096, 8.491], [3.799, 4.388, 8.491], [-7.603, 13.169, 9.264], [-5.702, 9.877, 9.264], [-3.802, 13.169, 9.264], [-3.802, 6.584, 9.264], [-1.901, 9.877, 9.264], [-1.901, 3.292, 9.264], [0.0, 6.584, 9.264], [0.0, 0.0, 9.264], [1.901, 3.292, 9.264], [-9.503, 12.068, 10.044], [-1.897, 12.067, 10.049], [-5.7, 12.067, 10.054], [0.001, 8.778, 10.048], [-3.799, 8.774, 10.042], [1.9, 5.491, 10.049], [-1.902, 5.489, 10.042], [-7.605, 15.366, 10.044], [-0.002, 2.198, 10.054], [-7.589, 13.166, 11.611], [-5.684, 9.874, 11.618], [-3.79, 13.158, 11.624], [-3.791, 6.584, 11.612], [-1.893, 9.87, 11.638], [-1.887, 3.3, 11.619], [0.004, 6.584, 11.64], [5.712, 3.299, 11.611], [1.902, 3.3, 11.628], [-9.486, 12.069, 12.324], [-1.885, 12.071, 12.324], [-5.693, 12.075, 12.34], [0.007, 8.778, 12.319], [-3.795, 8.775, 12.302], [1.914, 5.492, 12.322], [-1.896, 5.486, 12.3], [3.815, 2.202, 12.323], [0.013, 2.191, 12.338], [-5.689, 14.28, 13.07], [-3.788, 10.95, 13.107], [-7.571, 10.962, 13.092], [-1.91, 7.667, 13.104], [-5.666, 7.678, 13.107], [-0.009, 4.401, 13.109], [1.924, 7.702, 13.11], [1.922, 1.093, 13.068], [3.817, 4.412, 13.103], [-1.694, 12.038, 15.249], [-3.642, 15.018, 15.285], [-5.332, 17.884, 15.476], [-6.748, 20.793, 15.791], [-8.358, 23.629, 15.832], [1.381, 13.267, 15.778], [-0.416, 15.956, 15.423], [-7.769, 15.591, 15.266], [-9.381, 18.818, 15.242], [-11.22, 22.038, 15.239], [-2.269, 9.426, 18.339], [-4.023, 12.42, 18.223], [-5.73, 15.379, 18.346], [-7.451, 18.279, 18.472], [-9.144, 21.222, 18.46], [0.59, 10.952, 18.448], [-1.091, 13.904, 18.458], [-2.781, 16.856, 18.361], [-4.504, 19.803, 18.186], [-6.206, 22.839, 18.332], [-1.597, 11.701, 21.062], [-3.308, 14.664, 21.062], [-5.019, 17.627, 21.062], [-6.729, 20.59, 21.062], [-8.44, 23.553, 21.062], [1.254, 13.347, 21.062], [-0.457, 16.31, 21.062], [-7.87, 15.981, 21.062], [-9.58, 18.944, 21.062], [-11.291, 21.907, 21.062], [-2.167, 9.397, 23.539], [-3.878, 12.36, 23.539], [-5.589, 15.323, 23.539], [-7.3, 18.286, 23.539], [-9.01, 21.249, 23.539], [0.684, 11.043, 23.539], [-1.027, 14.006, 23.539], [-2.738, 16.969, 23.539], [-4.448, 19.932, 23.539], [-6.159, 22.895, 23.539]]}, "work_of_adhesion_is_capped": "The calculated work to part is larger than the metal's own work of cohesion, so the work of adhesion is the latter. The work to part is the interface's, and a margin of under about 0.1 J/m² doesn't settle which would break first.", "run_times": ["search of a film's placings with PET-MAD (121 atoms): 118 s on 16 vCPUs (AMD EPYC).", "r²SCAN+rVV10 relaxation of a slab, 5 runs (40 to 121 atoms): 36 to 393 s each on 16 vCPUs (AMD EPYC)."]}